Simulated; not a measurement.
{"material": "amorphous SiO₂/largely crystalline HfO₂ with an oxide layer of 50% Sc and 50% Sr", "family": "dipole layers between amorphous silica and largely crystalline hafnia", "design": {"dopant": "Sr", "codopant": "Sc", "share": 50}, "added_cations_1e14_per_cm2": {"Sc": 3.63, "Sr": 3.63}, "method": "Learned potentials made this structure. NEP89 quenched the two films, and PET-MAD relaxed them, and then, with every mass set to 25 u, melted the middle of the stack at 5000 K, held it at 3200 K for 4.5 ps, cooled it to 1400 K in 9 ps and then to 100 K, and relaxed it. r²SCAN at 500 eV (PAW, Γ point, dipole correction) then relaxed it for up to 12 steps, towards 0.12 eV/Å. Atoms tagged 0 stayed where the potentials put them, and those tagged 2 moved as one body. The undoped stacks' and crystalline oxides' values were calculated beforehand in the DFT code, with the same PAW files. A threshold shift is the vacuum step of a blank, which is the same stack with a layer of HfO₂, less this stack's.", "check_against_measurements": "This method missed its check: for six elements, differences between mean shifts were 0.32 V off, where 0.25 was allowed and predicting no change gives 0.44. That supports a large change's direction, and not its size. The other quantities are unchecked. Measured with Sc alone, in other stacks: −0.05 V for a whole film of its oxide, with fixed charge taken out (Adachi et al., ECS Transactions 11(4), 157, 2007). Measured with Sr alone, in other stacks: the most negative of five caps of unknown dose (Kirsch et al., Applied Physics Letters, 2008), whose shifts were 0.25 to 0.6 V in size (Sivasubramani et al., VLSI Symposium 2007).", "limits": "There is no silicon channel, gate metal or fixed charge, and the layer was put at the interface by hand. The potentials have no explicit long-range electrostatics. PET-MAD's energies favour large dipoles more than r²SCAN's do, so it probably exaggerates differences between layers. The slab's free faces can set its gap. The melt's height is fixed by an assumed volume for each oxide, which the added thickness mostly repeats.", "note": "This is one small glass. Its step scatters from glass to glass by 0.6 to 1.2 V, depending on the layer, so only the mean of many is a prediction. A state's shares are as the DFT code divides it among the atoms, and another division would give other shares.", "zero_of_the_shifts": "The blank only adds HfO₂ to HfO₂, which should shift nothing, yet its vacuum step lies 0.26 ± 0.05 V from that of the stack with no layer, for an unknown cause. So the zero of these shifts is unsure by about that much, and those from the blank were mostly more negative than the measured ones.", "threshold_shift_of_all_cells_V": {"mean": -0.715, "standard_error": 0.079, "cells": 128, "mean_from_the_stack_with_no_layer": -0.45}, "r2SCAN": {"vacuum_step_hafnia_less_silica_eV": 0.87, "slab_gap_eV": 2.895, "highest_filled_state_shares": {"O": 0.96, "Si": 0.0, "Hf": 0.04, "Sc": 0.0, "Sr": 0.0}, "lowest_empty_state_shares": {"O": 0.57, "Si": 0.36, "Hf": 0.0, "Sc": 0.06, "Sr": 0.01}, "threshold_shift_V": -2.515, "largest_force_left_eV_per_angstrom": 0.389, "dopants": {"Sc": {"effective_coordination_number": 4.59, "oxygen_bond_angstrom": 2.043, "share_of_its_oxygens_on_Si": 0.61, "share_of_its_oxygens_on_Hf": 0.5}, "Sr": {"effective_coordination_number": 5.52, "oxygen_bond_angstrom": 2.539, "share_of_its_oxygens_on_Si": 0.64, "share_of_its_oxygens_on_Hf": 0.59}}, "Si_O_Si_bridges": 38, "oxygens_on_one_Si": 19, "O_O_bonds": 0}, "structure_from_the_learned_potentials": {"cell_angstrom": [10.5, 10.5, 29.0], "elements": "O Si Si O O Si Si O O Si O O Si O O O O O Si O O O O O O O O O Si O O Si O O O Si Si O O O Si O O O Si O O Si O O Si Si Si O Si O O O O Si O O Si Si Si O Si Si O O O O O O Hf O Hf Hf O O O O Hf Hf O Hf O O O O O O Hf Hf O O Hf Hf O O Hf O O Hf Hf O O O O Hf Hf O O Hf O O Hf O O O O O Hf O O Hf O Hf O Hf O O O O Hf O O O Hf O O O O Hf O Sc Sr Sc O Sr O Sc O O O O O Sc O O Sr Sr", "tags": "011101000001011010001111010101010000000011110111101000111001010111011001112211222121221112221211221122122221111211211122121212111222221211221121111111111111111111", "positions_angstrom": [[0.079, 10.281, 7.72], [7.199, 2.99, 14.018], [8.525, 5.336, 10.77], [1.211, 3.808, 9.9], [1.404, 2.57, 7.516], [6.524, 3.501, 9.08], [5.028, 10.358, 7.084], [2.867, 2.865, 5.406], [10.083, 4.404, 7.739], [9.795, 4.608, 6.128], [2.537, 8.238, 8.488], [9.466, 4.044, 11.087], [1.362, 2.436, 5.894], [0.753, 8.244, 10.268], [3.452, 9.402, 10.605], [9.0, 10.304, 5.56], [9.274, 6.446, 9.839], [5.268, 10.115, 8.663], [1.043, 3.939, 8.316], [8.203, 4.44, 5.777], [8.954, 9.011, 9.214], [8.139, 6.027, 12.138], [0.789, 2.146, 11.778], [1.53, 0.154, 9.944], [4.459, 1.349, 6.78], [3.762, 2.238, 15.81], [0.972, 0.906, 5.504], [5.319, 7.771, 10.196], [0.024, 10.211, 6.082], [5.446, 5.921, 11.969], [4.045, 9.175, 6.551], [4.719, 1.452, 14.794], [6.815, 3.069, 7.56], [0.403, 8.743, 5.561], [2.076, 5.134, 7.921], [9.358, 0.05, 8.772], [3.682, 5.298, 8.143], [0.218, 3.483, 5.367], [10.279, 6.094, 5.678], [7.656, 1.917, 5.441], [4.443, 6.455, 10.839], [0.202, 9.316, 14.911], [6.296, 1.942, 14.879], [4.663, 10.367, 15.055], [0.621, 7.326, 6.301], [4.311, 5.334, 9.628], [4.245, 1.768, 13.22], [4.992, 9.383, 10.111], [5.876, 10.184, 11.201], [2.228, 7.192, 6.09], [10.449, 8.996, 13.302], [4.264, 2.882, 6.252], [7.805, 0.562, 6.306], [8.265, 0.832, 7.851], [0.491, 0.7, 11.066], [5.616, 2.564, 9.909], [7.366, 4.672, 9.724], [6.435, 10.212, 6.302], [4.238, 3.925, 7.509], [1.069, 3.419, 17.963], [4.31, 6.599, 7.389], [2.997, 6.73, 11.438], [3.308, 7.849, 7.099], [0.527, 3.738, 11.374], [2.072, 9.093, 9.814], [9.632, 0.871, 10.147], [7.058, 3.302, 5.989], [10.028, 7.755, 9.301], [1.929, 2.151, 18.536], [5.545, 3.432, 5.372], [0.199, 7.421, 7.886], [7.004, 2.662, 12.466], [2.057, 7.261, 19.857], [3.376, 4.885, 14.398], [4.192, 3.743, 22.107], [0.31, 3.746, 23.581], [5.843, 9.328, 19.544], [3.359, 5.386, 16.485], [5.607, 5.498, 21.624], [3.077, 5.493, 21.819], [2.751, 0.242, 23.63], [9.252, 8.756, 17.062], [6.855, 1.992, 23.207], [0.749, 5.898, 19.533], [8.329, 5.493, 21.819], [6.856, 8.991, 23.207], [1.364, 9.57, 18.468], [3.994, 10.278, 19.745], [7.731, 3.35, 17.195], [8.001, 7.241, 23.631], [5.56, 3.746, 23.579], [5.604, 1.996, 21.622], [0.902, 8.121, 16.461], [1.606, 8.99, 23.209], [6.695, 0.544, 18.884], [2.054, 4.707, 17.888], [1.606, 5.492, 23.21], [4.193, 7.243, 22.108], [5.107, 8.874, 17.725], [8.346, 6.153, 16.293], [1.606, 1.992, 23.207], [0.31, 0.246, 23.58], [6.689, 8.467, 14.903], [9.443, 3.743, 22.107], [9.442, 7.244, 22.107], [0.309, 7.247, 23.583], [0.355, 1.996, 21.624], [0.519, 7.524, 13.039], [9.491, 0.158, 20.014], [6.735, 4.994, 16.631], [5.024, 5.574, 19.316], [3.078, 8.992, 21.819], [8.184, 0.528, 16.287], [9.108, 2.319, 16.4], [8.001, 0.241, 23.63], [3.746, 6.579, 17.998], [8.638, 7.057, 18.15], [4.302, 3.9, 20.007], [2.751, 7.24, 23.632], [3.078, 1.994, 21.818], [9.521, 6.853, 19.953], [8.328, 8.993, 21.819], [4.798, 8.507, 15.666], [2.752, 3.742, 23.633], [1.537, 6.512, 15.429], [9.442, 0.244, 22.106], [2.813, 8.548, 16.641], [8.454, 10.372, 18.309], [6.892, 5.877, 18.516], [4.191, 0.243, 22.106], [5.559, 0.247, 23.58], [0.357, 5.497, 21.625], [8.328, 1.994, 21.817], [5.559, 7.246, 23.583], [3.155, 8.483, 18.745], [0.356, 8.996, 21.623], [5.247, 6.317, 15.868], [10.039, 1.22, 17.905], [6.856, 5.492, 23.209], [5.606, 8.996, 21.624], [4.698, 7.492, 20.019], [0.016, 3.942, 19.097], [8.002, 3.742, 23.632], [0.82, 0.692, 19.379], [7.653, 8.602, 19.008], [5.082, 5.732, 13.908], [6.87, 8.126, 12.355], [5.562, 1.631, 11.708], [6.709, 4.495, 14.502], [2.06, 2.77, 14.164], [8.783, 2.942, 14.472], [8.384, 9.336, 15.268], [1.062, 4.586, 12.633], [8.832, 9.079, 13.272], [0.174, 6.727, 17.745], [0.505, 10.201, 12.342], [3.988, 7.531, 13.997], [2.258, 6.531, 13.324], [4.908, 4.348, 17.449], [0.485, 3.207, 16.42], [9.515, 5.551, 14.115], [4.534, 2.04, 18.443]]}, "structure_after_r2SCAN": {"cell_angstrom": [10.5, 10.5, 29.0], "elements": "O Si Si O O Si Si O O Si O O Si O O O O O Si O O O O O O O O O Si O O Si O O O Si Si O O O Si O O O Si O O Si O O Si Si Si O Si O O O O Si O O Si Si Si O Si Si O O O O O O Hf O Hf Hf O O O O Hf Hf O Hf O O O O O O Hf Hf O O Hf Hf O O Hf O O Hf Hf O O O O Hf Hf O O Hf O O Hf O O O O O Hf O O Hf O Hf O Hf O O O O Hf O O O Hf O O O O Hf O Sc Sr Sc O Sr O Sc O O O O O Sc O O Sr Sr", "tags": "011101000001011010001111010101010000000011110111101000111001010111011001112211222121221112221211221122122221111211211122121212111222221211221121111111111111111111", "positions_angstrom": [[0.079, 10.281, 7.72], [7.373, 2.647, 13.904], [8.534, 5.312, 10.732], [1.25, 3.778, 9.879], [1.404, 2.57, 7.516], [6.5, 3.474, 9.087], [5.028, 10.358, 7.084], [2.867, 2.865, 5.406], [10.083, 4.404, 7.739], [9.795, 4.608, 6.128], [2.537, 8.238, 8.488], [9.514, 4.051, 11.068], [1.362, 2.436, 5.894], [0.734, 8.267, 10.23], [3.475, 9.372, 10.601], [9.0, 10.304, 5.56], [9.258, 6.44, 9.802], [5.268, 10.115, 8.663], [1.043, 3.939, 8.316], [8.203, 4.44, 5.777], [8.937, 9.01, 9.191], [8.142, 5.985, 12.098], [0.815, 2.114, 11.737], [1.558, 0.143, 9.942], [4.459, 1.349, 6.78], [3.996, 2.329, 15.747], [0.972, 0.906, 5.504], [5.328, 7.712, 10.115], [0.024, 10.211, 6.082], [5.499, 5.83, 11.885], [4.045, 9.175, 6.551], [4.815, 1.265, 14.806], [6.815, 3.069, 7.56], [0.403, 8.743, 5.561], [2.076, 5.134, 7.921], [9.358, 0.05, 8.772], [3.682, 5.298, 8.143], [0.218, 3.483, 5.367], [10.279, 6.094, 5.678], [7.656, 1.917, 5.441], [4.485, 6.394, 10.794], [0.328, 9.131, 14.847], [6.428, 1.6, 14.738], [4.611, 10.223, 15.272], [0.621, 7.326, 6.301], [4.374, 5.264, 9.588], [4.285, 1.514, 13.236], [5.007, 9.318, 10.082], [5.917, 10.078, 11.173], [2.228, 7.192, 6.09], [10.559, 8.879, 13.236], [4.264, 2.882, 6.252], [7.805, 0.562, 6.306], [8.265, 0.832, 7.851], [0.501, 0.665, 11.062], [5.607, 2.506, 9.896], [7.389, 4.618, 9.708], [6.435, 10.212, 6.302], [4.238, 3.925, 7.509], [1.342, 2.881, 17.754], [4.31, 6.599, 7.389], [3.026, 6.687, 11.323], [3.308, 7.849, 7.099], [0.566, 3.694, 11.342], [2.084, 9.076, 9.824], [9.649, 0.86, 10.137], [7.058, 3.302, 5.989], [10.011, 7.756, 9.291], [2.191, 1.615, 18.351], [5.545, 3.432, 5.372], [0.199, 7.421, 7.886], [7.074, 2.438, 12.34], [2.304, 6.674, 19.733], [3.517, 4.665, 14.336], [4.426, 3.237, 21.984], [0.545, 3.24, 23.458], [6.025, 8.842, 19.449], [3.918, 4.559, 16.452], [5.842, 4.992, 21.501], [3.312, 4.987, 21.696], [2.986, -0.264, 23.507], [9.486, 8.432, 17.016], [7.09, 1.486, 23.084], [0.946, 5.378, 19.387], [8.564, 4.987, 21.696], [7.091, 8.485, 23.084], [1.615, 9.058, 18.303], [4.181, 9.753, 19.626], [8.201, 3.083, 16.982], [8.236, 6.735, 23.508], [5.795, 3.24, 23.456], [5.839, 1.49, 21.499], [0.996, 7.768, 16.36], [1.841, 8.484, 23.086], [6.848, 0.102, 18.84], [2.314, 4.158, 17.577], [1.841, 4.986, 23.087], [4.428, 6.737, 21.985], [5.29, 8.356, 17.616], [8.546, 6.026, 16.1], [1.841, 1.486, 23.084], [0.545, -0.26, 23.458], [6.729, 8.265, 14.79], [9.678, 3.237, 21.984], [9.677, 6.738, 21.984], [0.544, 6.741, 23.46], [0.59, 1.49, 21.501], [0.714, 7.514, 12.758], [9.742, -0.317, 19.88], [7.111, 4.681, 16.49], [5.381, 5.07, 19.264], [3.313, 8.486, 21.696], [8.294, 0.135, 16.216], [9.363, 1.843, 16.18], [8.236, -0.265, 23.507], [4.058, 5.893, 17.925], [8.884, 6.709, 18.084], [4.529, 3.426, 19.886], [2.986, 6.734, 23.509], [3.312, 1.488, 21.695], [9.76, 6.371, 19.848], [8.563, 8.487, 21.696], [4.89, 8.227, 15.599], [2.987, 3.236, 23.51], [1.198, 6.362, 15.005], [9.677, -0.262, 21.983], [2.985, 7.874, 16.517], [8.627, 10.005, 18.24], [7.236, 5.485, 18.396], [4.426, -0.263, 21.983], [5.794, -0.259, 23.457], [0.592, 4.991, 21.502], [8.563, 1.488, 21.694], [5.794, 6.74, 23.46], [3.374, 7.859, 18.599], [0.591, 8.49, 21.5], [5.496, 5.909, 15.783], [10.255, 0.773, 17.761], [7.092, 4.986, 23.086], [5.842, 8.49, 21.501], [4.946, 6.984, 19.894], [0.32, 3.431, 18.899], [8.237, 3.236, 23.509], [1.067, 0.182, 19.209], [7.868, 8.211, 18.922], [5.24, 5.493, 13.831], [6.886, 8.058, 12.33], [5.552, 1.497, 11.676], [6.923, 4.163, 14.379], [2.143, 2.64, 14.059], [8.957, 2.478, 14.268], [8.52, 8.938, 15.237], [1.169, 4.511, 12.576], [8.934, 8.833, 13.23], [0.397, 6.3, 17.626], [0.497, 10.2, 12.346], [4.142, 7.287, 13.917], [2.334, 6.397, 13.271], [5.475, 3.777, 17.431], [0.752, 2.637, 16.215], [9.648, 5.454, 13.952], [4.784, 1.517, 18.518]]}, "run_times": ["melt and quench of 2 cells with the learned potential PET-MAD, 64 runs (162 atoms): 1,805 to 4,701 s each on 4 vCPUs (AMD EPYC, Intel Xeon).", "r²SCAN relaxation, 128 runs (162 atoms): 118 to 1,779 s each on 16 vCPUs (AMD EPYC, Intel Xeon).", "HSE06 single point, 4 runs (162 atoms): 430 to 992 s each on 16 vCPUs (AMD EPYC, Intel Xeon)."]}